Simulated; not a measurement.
{"formula": "NbSeS", "space_group": "R3m", "property": "band gap", "method": {"name": "HSE06, without phonons or spin–orbit coupling", "program": "dft", "known_error": "In our one test on a magnet of a 4d or 5d metal HSE06's gap was about 2 eV wider than the measured one, and in 44 magnetic insulators of 3d metals it missed by 0.7 eV on average."}, "notes": ["Whether the gap is direct is judged in the zone of the magnetic cell, which is 4 times as large as the crystal's primitive cell and folds its bands.", "An atomic sphere holds only a third to three quarters of a 4d or 5d ion's spin.", "The remaining notes are on the crystal's structure and ground state.", "r²SCAN+rVV10 can choose the wrong magnetic order, or give one to a crystal that really has none."], "caution": "Some of these results are doubtful; see the notes after them.", "values": {"band_gap_eV": 0.61, "gap_type": "indirect", "least_direct_gap_eV": 0.7, "sizes_of_the_largest_moments_within_atomic_spheres_μB": {"Nb": 0.52}}, "structure": {"cell": {"a": 3.403, "c": 18.952}, "sites": [["Nb", "3a", 0, 0, 0], ["Se", "3a", 0, 0, 0.2428], ["S", "3a", 0, 0, 0.413]], "relaxed_in": "r²SCAN+rVV10", "starting_structure": "a calculated one from the Open Quantum Materials Database"}, "ground_state": {"method": "r²SCAN+rVV10", "program": "dft", "energy_above_hull_meV_per_atom": 13, "band_gap_eV": 0.23, "magnetic_order": "antiferromagnetic"}, "notes_on_the_results": {"notes": ["HSE06 can hold up moments and open a false gap in a compound of a 4d or 5d metal that is really a metal, as many ruthenates and molybdates are.", "The remaining notes are on the crystal's structure and ground state.", "In its magnetic order, a distortion shifts atoms by up to 0.01 Å, which is averaged out in the structure that is given.", "Calculated moments can open a gap as narrow as this crystal's in one that is really a metal, as r²SCAN's do in TaSe₂, though a real gap may also be wider."]}, "run_times": {"this_property": ["HSE06 single point with band energies, 2 runs (12 atoms, 36 k-points, spin-polarised): 61 s (bands at 5 k-points) and 85 s (bands at 9 k-points) on 16 vCPUs (AMD EPYC).", "PBEsol+U single point (12 atoms, 15 k-points, spin-polarised): 7 s on 4 vCPUs (AMD EPYC).", "HSE06 single point (12 atoms, 36 k-points, spin-polarised): 25 s on 16 vCPUs (AMD EPYC).", "Together these used 46 vCPU-minutes."]}}